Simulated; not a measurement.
{"formula": "K2TlVO4", "space_group": "Pmmn", "property": "refractive index and optical absorption", "method": {"name": "r²SCAN by independent particles, moved to HSE06's gap, without excitons, local fields, phonons or spin–orbit coupling", "program": "dft", "known_error": "In our tests on 54 crystals with direct gaps over 1.2 eV, it missed the refractive index measured below the gap by 3% on average, while Abbe numbers were about a quarter too high, and absorption near the edge was often only half the measured."}, "notes": ["If p, d or f levels of Tl form a band edge, spin–orbit coupling mixes them, which can brighten a weak or forbidden transition, though not one that parity forbids, and can shrink the spread between polarisations.", "The onsets share the error of HSE06's gap. In our tests on 35 oxides of early transition metals to which it gave over 4 eV, HSE06's gap was always wider than the measured one, mostly an edge of absorption, by 1.0 eV on average.", "Coordinates of k are in the reciprocal axes of the conventional cell.", "The remaining notes are on the crystal's structure and ground state.", "In a chromate or an alkali metal's vanadate, the gap in r²SCAN can be too wide, as four were by 15 to 23% in our tests.", "With spin–orbit coupling a gap in r²SCAN is usually too narrow, so it needn't be nearer the real one than the gap without."], "caution": "Some of these results are doubtful; see the notes after them.", "values": {"refractive_index_at_long_wavelengths": 1.92, "electronic_permittivity": 3.7, "refractive_index_at_589_nm": 1.98, "refractive_index_at_589_nm_by_polarisation": {"along a": 1.97, "along b": 2.0, "along c": 1.97}, "birefringence_at_long_wavelengths": 0.034, "birefringence_at_589_nm": 0.034, "abbe_number": 22, "onset_of_direct_absorption_at_1_per_μm_eV": 4.65, "onset_above_band_gap_eV": 0.26, "onset_of_direct_absorption_at_10_per_μm_eV": 4.73, "direct_absorption_at_589_nm_per_μm": 0, "efficiency_of_an_ideal_solar_cell_0.5_μm_thick_by_direct_absorption_percent": 0.0}, "structure": {"origin_choice": 2, "cell": {"a": 5.812, "b": 8.42, "c": 6.011}, "sites": [["K", "4e", 0.25, 0.0115, 0.2307], ["Tl", "2a", 0.25, 0.25, 0.7012], ["V", "2b", 0.25, 0.75, 0.8154], ["O", "4e", 0.25, 0.581, 0.6602], ["O", "4f", 0.5105, 0.25, 0.014]], "relaxed_in": "r²SCAN", "starting_structure": "a calculated one from the Alexandria database"}, "ground_state": {"method": "r²SCAN", "program": "dft", "energy_above_hull_meV_per_atom": 0, "magnetic_order": "none"}, "notes_on_the_results": {"notes": ["Every transition is moved up by 0.87 eV, which makes the least direct gap 4.65 eV, as in HSE06. The band gap in HSE06 is 4.39 eV, and without phonons nothing is absorbed between the two.", "The transition across r²SCAN's least direct gap, at the zone-boundary point k = (0.5, 0.5, 0), is weak: its Kane energy 2|p|²/m is 0.94 eV, as a mean over polarisations (2.7 along a, 0.14 along b and 0.00 along c). Several states lie at each end, and the Kane energy is summed over those at one end. The first transition at that point whose mean Kane energy is 1 eV or more lies 0.44 eV higher. But absorption is strong just above that gap, so the transition across the least direct gap doesn't describe the edge.", "Some polarisation reaches 1 per μm at 4.65 eV, and at 4.75 eV all of them do, a spread of 0.10 eV. By axis, it is first reached at 4.65 eV along a, 4.69 eV along b and 4.75 eV along c.", "Up to 12 eV, the mean ε₂, smoothed by 0.1 eV, has peaks of 3.6 at 5.1 eV, 4.8 at 5.6 eV, 5.6 at 6.5 eV and 6.4 at 7.8 eV.", "Spin–orbit coupling, which is left out, narrows the least direct gap by 0.13 eV, and may move the onsets by as much.", "The remaining notes are on the crystal's structure and ground state.", "The crystal's relaxation began in space group Pmn2_1 with 16 atoms in the primitive cell, and ended within 0.03 Å of the higher symmetry of space group Pmmn."]}, "run_times": {"this_property": ["HSE06 single point with band energies (16 atoms, 24 k-points, bands at 5 k-points): 17 s on 16 vCPUs (Intel Xeon).", "r²SCAN single point with independent-particle optics (16 atoms, 72 k-points, 36-point k-mesh for the optics, 137 bands, k·p interpolation between the k-points): 76 s on 4 vCPUs (Intel Xeon).", "r²SCAN single point with independent-particle optics (16 atoms, 72 k-points, 1 k-point for the optics, 42 empty bands): 32 s on 4 vCPUs (Intel Xeon).", "Together these used 12 vCPU-minutes."]}}